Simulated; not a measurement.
{"series": "Wurtzites with 4 B on cation sites, in a cell of 48 formula units, as a film at -1% strain", "what_changes": "the host", "about": "These values are gathered from the members' own records, and the series may have further members that aren't given here. A pair of members is compared in the methods that have both. The methods disagree on it if two put it in opposite orders, each by more than any stated margin, and it's otherwise too close to tell if one is within that margin. Signs are counted likewise. A percentage is null where the mean size is within the margin. Agreement between methods doesn't show that they're right.", "quantities": [{"quantity": "the wurtzite phase's gap, in eV", "methods_and_checks": ["DFT, from structures that the learned potential PET-MAD proposed. Each semilocal functional has its own relaxations, and any other method is a single point on those of r²SCAN+rVV10. A film is a bulk cell, strained from its own composition's stress-free wurtzite phase. The gap counts a defect's level. The nearest checks against measurements follow. The HSE06 gap, against AlScN, AlBN, AlYN and ZnMgO films: 12% off on 13 values (mark 10%); the changes are 39% off; 7 of 8 go the right way. This missed our marks."], "members": [{"member": "AlN", "r²SCAN+rVV10": 5.13, "r²SCAN": 5.14, "PBEsol": 4.35, "LDA": 4.64, "HSE06": 5.88}, {"member": "GaN", "r²SCAN+rVV10": 2.62, "r²SCAN": 2.62, "PBEsol": 2.14, "LDA": 2.38, "HSE06": 3.54}, {"member": "Al0.75Sc0.25N", "r²SCAN+rVV10": 2.65, "r²SCAN": 2.67, "PBEsol": 2.29, "LDA": 2.26, "HSE06": 3.47}, {"member": "Al0.67Sc0.33N", "r²SCAN+rVV10": 2.86, "r²SCAN": 2.87, "PBEsol": 2.43, "LDA": 2.42, "HSE06": 3.73}], "agreement": {"margin": 0.03, "all methods": {"on_each_member's_sign": {"agree": 4, "disagree": 0}, "on_each_pair's_order": {"agree": 5, "disagree": 1}}, "r²SCAN against r²SCAN+rVV10": {"on_each_member's_sign": {"agree": 4, "disagree": 0}, "on_each_pair's_order": {"agree": 5, "disagree": 0, "too_close_to_tell": 1}, "mean_difference": 0.01, "mean_absolute_difference_as_percent_of_the_mean_size": 0.3, "mean_absolute_difference_in_changes_between_members_as_percent_of_their_mean_size": 0.8}, "PBEsol against r²SCAN+rVV10": {"on_each_member's_sign": {"agree": 4, "disagree": 0}, "on_each_pair's_order": {"agree": 5, "disagree": 0, "too_close_to_tell": 1}, "mean_difference": -0.512, "mean_absolute_difference_as_percent_of_the_mean_size": 15.5, "mean_absolute_difference_in_changes_between_members_as_percent_of_their_mean_size": 16.9}, "LDA against r²SCAN+rVV10": {"on_each_member's_sign": {"agree": 4, "disagree": 0}, "on_each_pair's_order": {"agree": 5, "disagree": 0, "too_close_to_tell": 1}, "mean_difference": -0.39, "mean_absolute_difference_as_percent_of_the_mean_size": 11.8, "mean_absolute_difference_in_changes_between_members_as_percent_of_their_mean_size": 10.3}, "HSE06 against r²SCAN+rVV10": {"on_each_member's_sign": {"agree": 4, "disagree": 0}, "on_each_pair's_order": {"agree": 5, "disagree": 0, "too_close_to_tell": 1}, "mean_difference": 0.84, "mean_absolute_difference_as_percent_of_the_mean_size": 25.3, "mean_absolute_difference_in_changes_between_members_as_percent_of_their_mean_size": 7.2}}}, {"quantity": "the barrier to uniform reversal by the layered hexagonal structure, in meV per formula unit", "methods_and_checks": ["DFT, from structures that the learned potential PET-MAD proposed. Each semilocal functional has its own relaxations, and any other method is a single point on those of r²SCAN+rVV10. A film is a bulk cell, strained from its own composition's stress-free wurtzite phase. A barrier is its top over the starting state, so it leaves out the larger climb from any lower structure on the way. Barriers have no measured values. The nearest checks against measurements follow, for r²SCAN+rVV10. The steepest slope of a uniform reversal's energy against its polarisation, in stress-free cells, against alloy films' coercive fields: 4.0 times as large on 9 values (mark 50%). This missed our marks. In clamped AlScN it's 6 times. Films switch by nuclei and moving walls. That slope's relative changes, against those of coercive fields: the changes are 39% off; 12 of 14 go the right way. This met our marks."], "members": [{"member": "AlN", "r²SCAN+rVV10": 462.1, "r²SCAN": 459.7, "PBEsol": 435.7, "LDA": 451.2, "HSE06": 456.5}, {"member": "GaN", "r²SCAN+rVV10": 522.4, "r²SCAN": 502.7, "PBEsol": 504.0, "LDA": 536.5, "HSE06": 509.3}, {"member": "Al0.75Sc0.25N", "r²SCAN+rVV10": 258.2, "r²SCAN": 265.6, "PBEsol": 222.5, "LDA": 220.4, "HSE06": 256.8}, {"member": "Al0.67Sc0.33N", "r²SCAN+rVV10": 247.1, "r²SCAN": 257.5, "PBEsol": 203.5, "LDA": 197.0, "HSE06": 247.8}], "agreement": {"margin": 2.0, "all methods": {"on_each_member's_sign": {"agree": 4, "disagree": 0}, "on_each_pair's_order": {"agree": 6, "disagree": 0}}, "r²SCAN against r²SCAN+rVV10": {"on_each_member's_sign": {"agree": 4, "disagree": 0}, "on_each_pair's_order": {"agree": 6, "disagree": 0}, "mean_difference": -1.07, "mean_absolute_difference_as_percent_of_the_mean_size": 2.7, "mean_absolute_difference_in_changes_between_members_as_percent_of_their_mean_size": 9.7}, "PBEsol against r²SCAN+rVV10": {"on_each_member's_sign": {"agree": 4, "disagree": 0}, "on_each_pair's_order": {"agree": 6, "disagree": 0}, "mean_difference": -31.0, "mean_absolute_difference_as_percent_of_the_mean_size": 8.3, "mean_absolute_difference_in_changes_between_members_as_percent_of_their_mean_size": 8.2}, "LDA against r²SCAN+rVV10": {"on_each_member's_sign": {"agree": 4, "disagree": 0}, "on_each_pair's_order": {"agree": 6, "disagree": 0}, "mean_difference": -21.2, "mean_absolute_difference_as_percent_of_the_mean_size": 7.6, "mean_absolute_difference_in_changes_between_members_as_percent_of_their_mean_size": 21.3}, "HSE06 against r²SCAN+rVV10": {"on_each_member's_sign": {"agree": 4, "disagree": 0}, "on_each_pair's_order": {"agree": 6, "disagree": 0}, "mean_difference": -4.85, "mean_absolute_difference_as_percent_of_the_mean_size": 1.4, "mean_absolute_difference_in_changes_between_members_as_percent_of_their_mean_size": 4.4}}}, {"quantity": "the barrier on the lowest free path found, in meV per formula unit", "methods_and_checks": ["DFT, from structures that the learned potential PET-MAD proposed. Each semilocal functional has its own relaxations, and any other method is a single point on those of r²SCAN+rVV10. A film is a bulk cell, strained from its own composition's stress-free wurtzite phase. A barrier is its top over the starting state, so it leaves out the larger climb from any lower structure on the way. On a free path the rows of atoms needn't reverse in step, so its barrier depends on the cell's size. The main method is r²SCAN+rVV10. The other methods have only the saddle that is highest in the main one. Barriers have no measured values. The nearest checks against measurements follow, for r²SCAN+rVV10. The steepest slope of a uniform reversal's energy against its polarisation, in stress-free cells, against alloy films' coercive fields: 4.0 times as large on 9 values (mark 50%). This missed our marks. In clamped AlScN it's 6 times. Films switch by nuclei and moving walls. That slope's relative changes, against those of coercive fields: the changes are 39% off; 12 of 14 go the right way. This met our marks."], "members": [{"member": "AlN", "r²SCAN+rVV10": 89.3, "r²SCAN": 85.2, "PBEsol": 87.3, "LDA": 91.1, "HSE06": 85.7}, {"member": "GaN", "r²SCAN+rVV10": 121.4, "r²SCAN": 114.0, "PBEsol": 116.4, "LDA": 125.6, "HSE06": 111.9}, {"member": "Al0.75Sc0.25N", "r²SCAN+rVV10": 60.7, "r²SCAN": 59.9, "PBEsol": 51.9, "LDA": 51.0, "HSE06": 58.2}, {"member": "Al0.67Sc0.33N", "r²SCAN+rVV10": 52.0, "r²SCAN": 48.9, "PBEsol": 49.7, "LDA": 52.0, "HSE06": 47.5}], "agreement": {"margin": 2.0, "all methods": {"on_each_member's_sign": {"agree": 4, "disagree": 0}, "on_each_pair's_order": {"agree": 5, "disagree": 0, "too_close_to_tell": 1}}, "r²SCAN against r²SCAN+rVV10": {"on_each_member's_sign": {"agree": 4, "disagree": 0}, "on_each_pair's_order": {"agree": 6, "disagree": 0}, "mean_difference": -3.85, "mean_absolute_difference_as_percent_of_the_mean_size": 4.8, "mean_absolute_difference_in_changes_between_members_as_percent_of_their_mean_size": 8.8}, "PBEsol against r²SCAN+rVV10": {"on_each_member's_sign": {"agree": 4, "disagree": 0}, "on_each_pair's_order": {"agree": 6, "disagree": 0}, "mean_difference": -4.53, "mean_absolute_difference_as_percent_of_the_mean_size": 5.6, "mean_absolute_difference_in_changes_between_members_as_percent_of_their_mean_size": 9.8}, "LDA against r²SCAN+rVV10": {"on_each_member's_sign": {"agree": 4, "disagree": 0}, "on_each_pair's_order": {"agree": 5, "disagree": 0, "too_close_to_tell": 1}, "mean_difference": -0.925, "mean_absolute_difference_as_percent_of_the_mean_size": 4.9, "mean_absolute_difference_in_changes_between_members_as_percent_of_their_mean_size": 18.4}, "HSE06 against r²SCAN+rVV10": {"on_each_member's_sign": {"agree": 4, "disagree": 0}, "on_each_pair's_order": {"agree": 6, "disagree": 0}, "mean_difference": -5.02, "mean_absolute_difference_as_percent_of_the_mean_size": 6.2, "mean_absolute_difference_in_changes_between_members_as_percent_of_their_mean_size": 9.2}}}, {"quantity": "the polarisation that reverses by the layered hexagonal structure, in μC/cm²", "methods_and_checks": ["DFT, from structures that the learned potential PET-MAD proposed. Each semilocal functional has its own relaxations, and any other method is a single point on those of r²SCAN+rVV10. A film is a bulk cell, strained from its own composition's stress-free wurtzite phase. The nearest checks against measurements follow, for r²SCAN+rVV10. The polarisation, against the remanent one of AlScN, AlBN, AlYN, AlGdN, GaScN and ZnMgO films: 7% off on 15 values (mark 10%); the changes are 37% off; 6 of 6 go the right way. This met our marks."], "members": [{"member": "AlN", "r²SCAN+rVV10": 143.5, "r²SCAN": 143.2, "PBEsol": 142.6, "LDA": 145.0}, {"member": "GaN", "r²SCAN+rVV10": 142.2, "r²SCAN": 141.4, "PBEsol": 141.9, "LDA": 144.9}, {"member": "Al0.75Sc0.25N", "r²SCAN+rVV10": 124.5, "r²SCAN": 124.6, "PBEsol": 123.6, "LDA": 125.0}, {"member": "Al0.67Sc0.33N", "r²SCAN+rVV10": 105.1, "r²SCAN": 105.9, "PBEsol": 103.1, "LDA": 103.3}], "agreement": {"margin": 0.3, "all methods": {"on_each_member's_sign": {"agree": 4, "disagree": 0}, "on_each_pair's_order": {"agree": 5, "disagree": 0, "too_close_to_tell": 1}}, "r²SCAN against r²SCAN+rVV10": {"on_each_member's_sign": {"agree": 4, "disagree": 0}, "on_each_pair's_order": {"agree": 6, "disagree": 0}, "mean_difference": -0.05, "mean_absolute_difference_as_percent_of_the_mean_size": 0.4, "mean_absolute_difference_in_changes_between_members_as_percent_of_their_mean_size": 3.9}, "PBEsol against r²SCAN+rVV10": {"on_each_member's_sign": {"agree": 4, "disagree": 0}, "on_each_pair's_order": {"agree": 6, "disagree": 0}, "mean_difference": -1.02, "mean_absolute_difference_as_percent_of_the_mean_size": 0.8, "mean_absolute_difference_in_changes_between_members_as_percent_of_their_mean_size": 3.8}, "LDA against r²SCAN+rVV10": {"on_each_member's_sign": {"agree": 4, "disagree": 0}, "on_each_pair's_order": {"agree": 5, "disagree": 0, "too_close_to_tell": 1}, "mean_difference": 0.725, "mean_absolute_difference_as_percent_of_the_mean_size": 1.3, "mean_absolute_difference_in_changes_between_members_as_percent_of_their_mean_size": 10.9}}}]}